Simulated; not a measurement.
{"formula": "Cu5O2(PO4)2", "space_group": "P-1", "property": "band gap and magnetic moments under pressure", "method": {"name": "r²SCAN, from cells of slightly less and more volume with the shape and atoms relaxed, at 0 K", "program": "dft", "known_error": "In our tests of r²SCAN on nine mostly stiff crystals without moments, the gap's dE/d ln V was on average 1.0 eV from the measured one and its dE/dP 7 meV per GPa, though a soft crystal's error per GPa can be many times that, and those tests say nothing of a magnet's slopes."}, "notes": ["The remaining notes are on the crystal's structure and ground state.", "r²SCAN can choose the wrong magnetic order, or give one to a crystal that really has none."], "caution": "Some of these results are doubtful; see the notes after them.", "structure": {"cell": {"a": 5.242, "b": 5.263, "c": 7.628, "alpha": 82.73, "beta": 89.67, "gamma": 68.25}, "sites": [["Cu", "1a", 0, 0, 0], ["Cu", "2i", 0.1182, 0.7497, 0.6381], ["Cu", "2i", 0.2845, 0.3824, 0.0545], ["P", "2i", 0.4505, 0.844, 0.2893], ["O", "2i", 0.0475, 0.6829, 0.8848], ["O", "2i", 0.1889, 0.8989, 0.3988], ["O", "2i", 0.3032, 0.3765, 0.6112], ["O", "2i", 0.3782, 0.7524, 0.1128], ["O", "2i", 0.4929, 0.8901, 0.7599]], "relaxed_in": "r²SCAN", "starting_structure": "a measured one from the Crystallography Open Database"}, "values": {"gap_slope_with_pressure_meV_per_GPa": 2.8, "gap_slope_with_log_volume_eV": -0.16, "least_direct_gap_slope_with_log_volume_eV": null, "log_moment_slope_with_log_volume": 0.05, "hydrostatic_bulk_modulus_GPa": 57.0}, "ground_state": {"method": "r²SCAN", "program": "dft", "energy_above_hull_meV_per_atom": 6, "band_gap_eV": 1.07, "magnetic_order": "antiferromagnetic"}, "notes_on_the_results": {"notes": ["With 2% less and more volume (steps of 0.02 in ln V), and the shape and atoms relaxed, in the same magnetic order, the pressure changes by +1.25 and −1.03 GPa, which is a bulk modulus of 57.0 GPa. Each 1% of volume changes a by 0.48%, b by 0.43% and c by 0.32%, and the angles too.", "The r²SCAN gap changes by 0 meV when squeezed and by −6 meV when stretched, so dE/d ln V is −0.16 eV and dE/dP is 2.8 meV per GPa. The two sides differ, so that slope is rough.", "The least direct gap changes by +6 meV when squeezed and by −14 meV when stretched. Those make no single slope. The squeezed side alone gives a dE/d ln V of −0.28 eV and the stretched side −0.70, and neither counts as a result.", "The integral of the spin density's size, which is 0.27 μB per atom, changes by −0.10% when squeezed and by +0.10% when stretched, so d ln m/d ln V is 0.05.", "A slope of under 1 eV in the volume is within the method's error, so even its sign is unsure.", "The remaining notes are on the crystal's structure and ground state.", "Without a U, the gap in r²SCAN of a compound with moments on an open d shell can be several times too narrow."]}, "run_times": {"this_property": ["r²SCAN relaxation in a fixed cell, 11 runs (34 atoms, 112 k-points, spin-polarised): from 2.9 min (6 steps) to 5.8 min (8 steps) on 16 vCPUs, summing to 45 min.", "r²SCAN single point with band energies, 3 runs (34 atoms, 112 k-points, bands at 65 k-points, spin-polarised): 61 to 88 s each on 16 vCPUs (AMD EPYC), summing to 3.6 min.", "Together these used 13 vCPU-hours."]}}